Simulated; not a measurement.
{"formula": "Ag2GeS3", "space_group": "Cmc2_1", "property": "lattice thermal conductivity", "of": {"temperature_K": 600}, "method": {"name": "the phonons' Boltzmann equation with three-phonon, four-phonon and isotope scattering, and wave-like tunnelling between branches, on forces from r²SCAN", "program": "The DFT code, phono3py 4.13 and FourPhonon 1.3, with our own scripts for the force constants", "known_error": "In our tests near 300 K, some in PBEsol, crystals that were too anharmonic for this method or had imaginary modes came out at 0.3 to 4 times the measured value."}, "notes": ["The crystal is taken as perfectly ordered, and any mixing of its elements on one kind of site, as in a solid solution, would usually lower the conductivity, and greatly if their masses differ widely.", "Wavevectors q are in the reciprocal axes of the conventional cell.", "The remaining notes are on the crystal's structure and ground state.", "r²SCAN puts Cu's and Ag's filled d levels too high, so such a compound's gap is typically 0.6 to 1.1 eV too narrow, and can close."], "caution": "Some of these results are doubtful; see the notes after them.", "structure": {"cell": {"a": 11.814, "b": 7.04, "c": 6.451}, "sites": [["Ag", "8b", 0.1549, 0.1475, 0], ["Ge", "4a", 0, 0.3407, 0.4713], ["S", "4a", 0, 0.3592, 0.8348], ["S", "8b", 0.1565, 0.1956, 0.3889]], "relaxed_in": "r²SCAN", "starting_structure": "a calculated one from the Materials Project"}, "values": {"conductivity_W_per_m_K": null}, "ground_state": {"method": "r²SCAN", "program": "dft", "energy_above_hull_meV_per_atom": 5, "magnetic_order": "none"}, "notes_on_the_results": {"notes": ["The conductivity isn't settled, since in displacements as large as thermal motion's at 600 K the cubic forces are 32.6% of the harmonic ones, and we trust force constants of the lattice at rest only up to 30%. The fitted force constants give no imaginary phonon.", "Its phonons' widths are on average 27.6% of their frequencies, counting none as over 100%, where we trust this perturbation theory only up to 8%. Without four-phonon scattering, whose calculated rates are unsure once they are so high, the mean width would be 13.4%. The solution itself came to 0.31 W/(m K), as a mean over directions. That and the figures below may be far off, and count as no values. In our tests, crystals that were too anharmonic mostly came out at 0.4 to 0.9 times their measured conductivities, but CuI at 4 times. The force constants were fitted to the forces in 118 randomly displaced supercells, with Born charges found by perturbation theory with r²SCAN.", "By direction, the solution came to 0.30 W/(m K) along a, 0.31 along b and 0.32 along c.", "The heat capacity is 1.81 MJ/(m³ K). In displacements as large as classical thermal motion's, the cubic forces are 33% of the harmonic ones. The strongest bonds set that figure, which says little of a loosely held atom. Over all the modes, most of which carry little heat, the phonons' widths are on average 27.6% of their frequencies, and would be 13.4% without four-phonon scattering. Four-phonon collisions make 54% of the scattering of those that carry the heat.", "Half of the heat is carried by phonons below 29 cm⁻¹, and nine tenths below 333, in a spectrum that reaches 442 and whose widest gap runs from 249 to 273. Half is carried by free paths of over 0.72 nm, in modes that hold 1.0% of the heat capacity. Half is carried by phonons that are faster than 1.3 km/s, and half by those that live longer than 0.59 ps. These medians follow whichever modes still carry the heat, so more scattering can raise them.", "By frequency, in steps of 50 cm⁻¹ from zero, the shares of the heat are 59, 7, 13, 2, 2, 5, 5 and 2%, with 4% above 400. By branch, counted from the lowest at each wavevector, the first 6 carry 15, 27, 6, 5, 2 and 2%, and the other 30 together 43%.", "These are the 8 modes with the largest shares of the heat on this mesh of 810 wavevectors, each with its number of equivalent wavevectors, its frequency, speed and lifetime, and their joint share: branch 2 at q = (1/5, 0, 0), ×2, 10 cm⁻¹, 1.7 km/s, 14 ps, 4.1%; branch 1 at q = (1/5, 0, 0), ×2, 10 cm⁻¹, 1.7 km/s, 14 ps, 4.0%; branch 2 at q = (1/5, 1/9, 1/9), ×8, 17 cm⁻¹, 1.7 km/s, 4.3 ps, 3.6%; branch 2 at q = (0, 1/9, 1/9), ×4, 15 cm⁻¹, 1.9 km/s, 4.7 ps, 2.7%; branch 2 at q = (0, 1/9, 0), ×2, 9 cm⁻¹, 1.6 km/s, 10 ps, 2.4%; branch 2 at q = (0, 0, 1/9), ×2, 9 cm⁻¹, 1.5 km/s, 9.8 ps, 2.3%; branch 2 at q = (1/5, 1/9, 0), ×4, 13 cm⁻¹, 1.6 km/s, 5.1 ps, 2.1%; branch 4 at q = (1/5, 1/9, 0), ×4, 29 cm⁻¹, 3.1 km/s, 1.2 ps, 2.0%. The modes nearest Γ also stand for the longer waves that the mesh misses, so their shares, and those of the lowest frequencies, depend on the mesh. The four-phonon rates are sampled at random, so the lifetime and share of a mode that is scattered mostly that way can be far off.", "It would be 45% higher without four-phonon scattering, the same with one isotope of each element, and the same by relaxation times, which treat every collision as resisting the flow. Tunnelling between modes gives 77% of it, or 0.24 W/(m K), which is left out of the shares of the heat above. Tunnelling isn't calculated again for any figure in grains, with one isotope or without four-phonon scattering. Our own correction for the longest sound waves, which phono3py's mesh samples poorly, gives 3% of the conductivity. In grains of 100 nm, whose walls scatter every phonon, it is 0.31 W/(m K), or 100% as much.", "At 600 K its phonons are strongly damped. Heat then also shifts their frequencies, which is left out, and can change the value by a third or more.", "A separate calculation of its harmonic spectrum, by frozen waves, found no imaginary mode at its own wavevectors.", "The remaining notes are on the crystal's structure and ground state.", "The crystal lies 5 meV per atom above another structure of this formula, one from our own calculations in space group Cc."]}, "run_times": {"this_property": ["Drawing of randomly displaced supercells: 2 s on 4 vCPUs (AMD EPYC).", "r²SCAN single point, 102 runs: from 7 s (48 atoms, 6 k-points) to 31 s (60 atoms, 16 k-points) on 16 vCPUs, summing to 24 min.", "r²SCAN single point, 20 runs (36 atoms): from 18 s to 31 s (both of those: 2×2×2 k-mesh) on 4 vCPUs (AMD EPYC), summing to 7.8 min.", "r²SCAN DFPT permittivity and Born charges with their ground state (12 atoms, 96 k-points, further k-points of its own for the field's response): 66 s on 16 vCPUs (AMD EPYC).", "phono3py and FourPhonon, phonon Boltzmann transport with three-phonon scattering and randomly sampled four-phonon processes, after a fit of force constants to given forces (12 atoms, 810 three-phonon q-points): 3.2 min on 16 vCPUs (Intel Xeon).", "Together these used 8.1 vCPU-hours."]}}